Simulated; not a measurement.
{"formula": "Li15Pd4", "space_group": "I-43d", "property": "dilute substitutional solute", "of": {"solute": "Au"}, "method": {"name": "r²SCAN supercell, relaxed in a fixed cell and corrected for its strain", "program": "dft", "known_error": "In pure non-magnetic metals, plain r²SCAN missed 22 measured heats of solution by 0.13 eV on average and up to 0.5, 32 changes of volume by 0.6 Å³ and up to 3.8, with transition metals' the worst, and 18 bindings with a vacancy by 0.07 eV and up to 0.2, and all three heats at saturation were 0.3 to 0.7 eV too high; no compound was checked."}, "notes": ["One atom of Au took the place of one of Pd or Li in a supercell of 76 atoms that repeats every 10.6 Å, and the atoms were relaxed in the fixed cell. Each of three unlike sites was calculated.", "An element's sites are numbered in the order in which the structure lists them."], "structure": {"cell": {"a": 10.6}, "sites": [["Li", "12a", 0.375, 0, 0.25], ["Li", "48e", 0.0398, 0.38, 0.1545], ["Pd", "16c", 0.2049, 0.2049, 0.2049]], "relaxed_in": "r²SCAN", "starting_structure": "a calculated one from the Materials Project"}, "values": {"replaces": "Pd", "heat_of_solution_from_its_element_eV": -1.59, "chemical_potential_of_the_replaced_atom_for_that_heat_from_its_element_eV": -1.1, "heat_of_solution_at_saturation_eV": 0.03, "change_of_volume_Å3_per_solute_atom": 3.2}, "ground_state": {"method": "r²SCAN", "program": "dft", "energy_above_hull_meV_per_atom": 0, "magnetic_order": "none"}, "notes_on_the_results": {"notes": ["Its heat of solution on Pd is −1.59 eV, counted from fcc Au (space group Fm-3m), so dissolving it gives off heat. That is for the growth of the host that favours the solute most, with a chemical potential, counted from the element at 0 K, of −1.10 eV for Pd, in equilibrium with elemental Li. The heat would be −1.10 eV on Li2 and −1.09 eV on Li1, in the growth that favours each. So those differences needn't be site preferences. The Au prefers the site of Pd to that of Li2 by 0.53 eV where the host is grown poorest in Pd, and the site of Pd to that of Li2 by 0.32 eV where it is poorest in Li. At saturation the heat on Pd is 0.03 eV, with chemical potentials, counted from the elements at 0 K, of −1.44 eV for Au and −0.93 eV for Pd, in equilibrium with solid Li₁₅Au₄ from the Materials Project. With little or no cost even then, it may dissolve far beyond the dilute limit, or form a compound that isn't listed.", "With the Au on Pd, relaxing moves the nearest atoms: 12 Li by 0.03 Å outwards. The Au ends 0.03 Å off the site, and as nearest neighbours has 12 Li at 2.64 to 2.88 Å. By the cell's stress and the host's bulk modulus, each atom of Au would swell the crystal by 3.2 Å³, or 20% of a mean atom's volume. This state has no moments, and no run started with one on the solute.", "On Li2 the Au would change the volume by −5.2 Å³, and has 9 Li at 2.60 to 3.01 Å and 3 Pd at 2.75 to 2.85 Å. On Li1 it would change the volume by −2.7 Å³, and has 8 Li at 2.66 Å and 4 Pd at 2.89 Å.", "No site between the atoms was calculated. Each cell was relaxed again after the Au had been pushed 0.3 Å off its place, so that no symmetry could hold it. That gained no more than 0.02 eV. A lower form may still have been missed. Zero-point motion and the entropy of vibrations are left out."]}, "run_times": {"this_property": ["Choice of a supercell: 3 s on 16 vCPUs (AMD EPYC).", "r²SCAN single point, 9 runs: from 18 s (38 atoms, 256 k-points) to 2.3 min (76 atoms, 128 k-points) on 16 vCPUs, summing to 12 min.", "r²SCAN relaxation in a fixed cell, 9 runs (76 atoms, 3×3×3 k-mesh): from 18 s (3 steps) to 99 s (4 steps) on 16 vCPUs, summing to 8.0 min.", "Together these used 5.4 vCPU-hours.", "Its runs, timed or not, include those on the perfect crystal, but not any shared ones behind its elements' energies and its competing phases."]}}